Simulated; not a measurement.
{"formula": "RbAlP2S7", "space_group": "C2", "property": "effective masses", "method": {"name": "r²SCAN+rVV10 without spin–orbit coupling or phonons, as the bare bands' conductivity masses, averaged over each edge's carriers at 300 K", "program": "The DFT code and BoltzTraP2 26.3.1", "known_error": "In our tests against HSE06 with spin–orbit coupling, r²SCAN's mean masses were 8% off for the electrons of 12 semiconductors and 13% off for the holes of nine, which were mostly too light."}, "notes": ["A carrier's mass is the harmonic mean over directions.", "The distance to the next band is the least at one k-point, among the states within 0.1 eV of the edge.", "The remaining notes are on the crystal's structure and ground state.", "The gap in r²SCAN+rVV10 is typically 20 to 30% too narrow, by our tests."], "structure": {"cell": {"a": 8.555, "b": 9.579, "c": 6.436, "beta": 97.3}, "sites": [["Rb", "2a", 0, 0, 0], ["Al", "2b", 0, 0.596, 0.5], ["P", "4c", 0.2017, 0.2483, 0.5767], ["S", "2b", 0, 0.1165, 0.5], ["S", "4c", 0.1422, 0.4218, 0.7262], ["S", "4c", 0.1608, 0.623, 0.2224], ["S", "4c", 0.1833, 0.7683, 0.6764]], "relaxed_in": "r²SCAN+rVV10", "starting_structure": "a calculated one from the Open Quantum Materials Database"}, "values": {"electron_mass_mₑ": 1.3, "electron_masses_by_direction_mₑ": {"at 11° from [101]": 0.56, "along b": 3.4, "at 21° from c": 3.9}, "electron_density_of_states_mass_mₑ": 4.5, "effective_density_of_conduction_states_at_300_K_per_cm3": 2.4e+20, "conduction_bottom_at": "Γ", "distance_to_the_next_conduction_band_eV": 0.16, "hole_mass_mₑ": 2.7, "hole_masses_by_direction_mₑ": {"at 8° from the normal to the bc plane": 2.2, "along b": 2.9, "at 8° from c": 3.4}, "hole_density_of_states_mass_mₑ": 4.5, "effective_density_of_valence_states_at_300_K_per_cm3": 2.4e+20, "valence_top_at": "Γ", "distance_to_the_next_valence_band_eV": 0.12}, "ground_state": {"method": "r²SCAN+rVV10", "program": "dft", "energy_above_hull_meV_per_atom": 0, "magnetic_order": "none"}, "run_times": {"this_property": ["r²SCAN+rVV10 single point with band energies, 5 runs (11 atoms, 36 k-points): from 9 s (bands at 72 k-points) to 17 s (bands at 320 k-points) on 16 vCPUs (Intel Xeon), summing to 67 s.", "r²SCAN+rVV10 single point with band energies (11 atoms, 36 k-points, bands at 2 k-points): 10 s on 4 vCPUs (Intel Xeon).", "BoltzTraP2, band interpolation and Boltzmann transport (11 atoms, 5 bands, 599 irreducible k-points): 4 s on 4 vCPUs (AMD EPYC).", "Together these used 19 vCPU-minutes."]}}